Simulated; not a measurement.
{"material": "rock-salt MgO with 1 Be for Mg in 16 formula units, as a (001) film at −2% biaxial strain", "wanted": "its permittivity, soft modes and gap, as a capacitor's dielectric", "series": ["rock-salt MgO with 1 Be for Mg in 16 formula units, as a (hkl) film at −2% biaxial strain: the film's plane changes", "rock-salt MgO with 1 Be for Mg in 16 formula units, as a (001) film under biaxial strain: the strain changes", "rock-salt MgO with n times 1 Be for Mg, with its cations in a quasi-random order, as a (001) film at −2% biaxial strain: the share changes"], "method": "Plane-wave PAW DFT in VASP 6.6.1 (a patched build, r10), at 0 K and without spin, in a neutral periodic cell, Mg₁₅BeO₁₆. It has a cutoff of 600 eV, mostly the GW potentials, a correction for Pulay stress, and 16 k-points, moved a quarter of a step off Γ. The learned potential PET-MAD searched for distortions from 33 shaken starts, and PBEsol relaxed its lowest minimum. Each functional relaxed the atoms and the lattice itself, and went on downhill wherever a vibration at Γ was unstable, alone or with a strain, whose stiffness was taken from the learned potential. So only distortions with this cell's period were tried. The film is a bulk cell with no surfaces, which can stretch and shear out of its plane. Its strain is counted from the stress-free cell's lattice in the same functional, with the shear that its dopants' order gives it, and is positive in tension. Force constants are by central differences: along all 93 directions in PBEsol, and along the soft and polar ones (7 in r²SCAN+rVV10 and 9 in the LDA) in the others, with PBEsol's between the rest. Optical permittivities and Born charges are by perturbation theory, which VASP doesn't have for meta-GGAs. So each permittivity that is labelled r²SCAN+rVV10 has that functional's structure and forces, but PBEsol's optical part and Born charges on that structure. For fields of 1 MV/cm, the atoms are relaxed at fixed strain under the field's forces on their zero-field Born charges, with the symmetry that the field leaves. Gaps are on a finer mesh through Γ. A hybrid's is for the r²SCAN+rVV10 structure, as PBEsol's gap there plus the hybrid's change from it on a coarse mesh. The dielectric-dependent hybrid is PBE0 with its share of exact exchange set to 1 over PBEsol's mean optical permittivity there.", "definitions": "Permittivities are relative and at fixed strain, for one domain with classical ions at 0 K, and have no part from moving walls, hopping defects or carriers. a, b and c are the conventional axes of the ideal rock-salt structure, as this cell deforms them. Where it shears them, values along a, b and c are along the three perpendicular directions that lie nearest to them. A mean is a third of the trace. A numerical range is for every force constant being 0.1 eV/Å² stiffer or softer, and a permittivity is given as over a value where a direction that carries a dipole is too flat to resolve. The permittivity between two fields is the change in electric displacement over the change in field, each applied to the relaxed cell. An axis's soft mode is the lowest transverse vibration that gives at least a tenth of the ions' permittivity along it, or else the one that gives most. Where several give about a tenth, a slight change in the forces can change which that is. Even with no strain, a film's plane can split equal vibrations, and so their share. A negative frequency is an imaginary one. A polar distortion is one that allows a polarisation which the ions on their ideal sites wouldn't, and may be only a dopant's off-centring. Shifts are from the nearest ideal sites, less the anions' mean shift. Their polarisation has no part from the electrons, and includes that of the atoms that move around a dopant or vacancy, which isn't ferroelectricity. Space groups hold within 0.012 Å, and coordinations are Hoppe's effective ones. A cell's framework is the bonds of the cations on Mg's sites, up to 1.3 times each one's mean length. The cell counts as its phase while it keeps most of the ideal framework's bonds, gains few others, and keeps roughly its shape, so it may be tilted, distorted, or rebuilt around a dopant.", "known_errors": ["Against measurements, where the first method is judged by marks that were set beforehand. In these checks alone, a cell with any polar distortion counts as having a 1/ε of 0, since none of the measured crystals is ferroelectric.", "1/ε of rock-salt oxides at room temperature, in r²SCAN+rVV10, PBEsol and the LDA: 4 values are off by a mean 20%, 32% and 29%, or with signs −18%, −32% and −27% (mark 20%). That passes.", "1/ε between undoped oxides or their axes, in r²SCAN+rVV10, PBEsol and the LDA: 20 changes are off by 23%, 24% and 26% of their mean size (mark 50%); the sign is right in 20, 20 and 20 of 20 (mark 80%). That passes. Scored again afterwards, with each polar cell's own permittivity: 20 changes are off by 24%, 26% and 26% of their mean size; the sign is right in 20, 19 and 20 of 20.", "1/ε with doping or alloying, in rutile, perovskites and MgO, where Al in rutile has only a sign, in r²SCAN+rVV10, PBEsol and the LDA: 7 changes are off by 132%, 122% and 136% of their mean size (mark 50%); the sign is right in 8, 5 and 7 of 10 (mark 80%). That misses. Scored again afterwards, with each polar cell's own permittivity: 7 changes are off by 62%, 72% and 63% of their mean size; the sign is right in 8, 6 and 7 of 10.", "Anatase's soft mode under strain, with no measurement on strained rutile, in r²SCAN+rVV10, PBEsol and the LDA: 3 changes are off by 113%, 121% and 62% of their mean size (mark 50%); the sign is right in 3, 3 and 3 of 3 (mark 100%). That misses.", "The permittivity in a field has no check against measurements for such oxides.", "Undoped oxides' soft modes at room temperature, in r²SCAN+rVV10, PBEsol and the LDA: 11 values are off by a mean 17%, 27% and 15%, or with signs −14%, −27% and −9% (mark 15%). That misses.", "Lattice constants from rutile to RuO₂, IrO₂ and SnO₂, in r²SCAN+rVV10, PBEsol and the LDA: 6 changes are off by 10%, 17% and 16% of their mean size (mark 20%); the sign is right in 6, 6 and 6 of 6 (mark 100%). That passes.", "Undoped oxides' lattice constants at room temperature, in r²SCAN+rVV10, PBEsol and the LDA: 12 values are off by a mean 0.2%, 0.3% and 1.2%, or with signs −0.2%, −0.3% and −1.2% (mark 0.5%). That passes.", "Undoped oxides' optical permittivity, which for the first method is PBEsol's on its structure, in r²SCAN+rVV10, PBEsol and the LDA: 7 values are off by a mean 15%, 16% and 15%, or with signs 15%, 16% and 15% (mark 10%). That misses.", "Undoped oxides' gaps, mostly optical ones, in HSE06, the dielectric-dependent hybrid, r²SCAN+rVV10, PBEsol and the LDA: 18 values are off by a mean 8%, 6%, 29%, 42% and 40%, or with signs −2.6%, 3.0%, −29%, −42% and −40% (mark 10%); 11 changes are off by 38%, 20%, 38%, 48% and 43% of their mean size (mark 50%); the sign is right in 10, 11, 10, 9 and 10 of 11 (mark 80%). That passes.", "Measured films of about Mg₁₃Be₃O₁₆ have a permittivity of 18 (Lee and others), nearly twice MgO's, which this method misses: r²SCAN+rVV10 gives about 9.6, against MgO's 9.5.", "A finer k-mesh moved a soft mode's force constant by up to 0.1 eV/Å² in rutile, anatase and SrTiO₃, which is about 3% of a permittivity of 100, and 30% of one of 1,000. Equivalent axes can differ by as much. Four cases were repeated whole on finer meshes, which moved their gaps by under 1%.", "In the first 63 repeats in Quantum ESPRESSO, with other potentials, PBEsol's 1/ε differed by a median 3%. Soft crystals differed more: KTaO₃'s permittivity was about 330 here and 2,500 there, and BaO's 109 and 75.", "A doped cell is one arrangement, and not an average over them. So the arrangement, and the cell's shape, can decide the sign of a change, and of a trend with the share.", "The learned potential slightly favours polar forms. Of the first 135 cells that were searched again from another seed, two ended lower, by 1 and 4 meV per formula unit. "], "static_permittivity_normal_to_the_film": {"r²SCAN+rVV10": 11.8, "PBEsol": 12.8, "LDA": 12.0}, "static_permittivity_along_a_b_c": {"r²SCAN+rVV10": [9.06, 9.06, 11.8], "PBEsol": [9.83, 9.83, 12.8], "LDA": [9.88, 9.88, 12.0]}, "mean_static_permittivity": {"r²SCAN+rVV10": 9.99, "PBEsol": 10.8, "LDA": 10.6}, "principal_static_permittivities": {"r²SCAN+rVV10": [8.64, 9.4, 11.9], "PBEsol": [9.31, 10.2, 13.0], "LDA": [9.32, 10.2, 12.2]}, "optical_permittivity_along_a_b_c": {"PBEsol on the r²SCAN+rVV10 structure": [3.13, 3.13, 3.2], "PBEsol": [3.15, 3.15, 3.22], "LDA": [3.09, 3.09, 3.15]}, "normal to the film": {"static_permittivity's_numerical_range": {"r²SCAN+rVV10": [11.7, 12.0], "PBEsol": [12.7, 13.0], "LDA": [11.9, 12.1]}, "permittivity_between_fields_of_±1_MV_per_cm": {"r²SCAN+rVV10": 11.9, "PBEsol": 12.8, "LDA": 12.0}, "polarisation_gained_in_each_field_uC_per_cm2": {"r²SCAN+rVV10": [0.96, 0.96], "PBEsol": [1.05, 1.05], "LDA": [0.97, 0.98]}, "energy_stored_in_each_field_J_per_cm3": {"r²SCAN+rVV10": [0.48, 0.48], "PBEsol": [0.52, 0.53], "LDA": [0.49, 0.49]}}, "soft_mode_along_a_b_c_per_cm": {"r²SCAN+rVV10": [418, 418, 354], "PBEsol": [394, 394, 336], "LDA": [183, 183, 358]}, "its_share_of_the_ions'_permittivity": {"r²SCAN+rVV10": [0.14, 0.14, 0.39], "PBEsol": [0.15, 0.15, 0.42], "LDA": [0.14, 0.14, 0.6]}, "the_cell's_lowest_and_highest_optical_vibration_per_cm": {"PBEsol": [175, 674]}, "gap_eV": {"r²SCAN+rVV10": 5.87, "PBEsol": 4.78, "LDA": 5.2, "HSE06": 6.79, "dielectric-dependent hybrid": 8.23}, "dielectric-dependent_hybrid's_share_of_exact_exchange": 0.317, "space_group": {"r²SCAN+rVV10": "Cm, with a polar distortion", "PBEsol": "Cm, with a polar distortion", "LDA": "Cm, with a polar distortion"}, "a_b_c_A": {"r²SCAN+rVV10": [4.091, 4.091, 4.228], "PBEsol": [4.113, 4.113, 4.253], "LDA": [4.064, 4.064, 4.199]}, "angles_deg": {"r²SCAN+rVV10": [90.2, 89.8, 90.2], "PBEsol": [90.2, 89.8, 90.2], "LDA": [90.1, 89.9, 90.2]}, "volume_per_formula_unit_A3": {"r²SCAN+rVV10": 17.69, "PBEsol": 17.98, "LDA": 17.33}, "mean_polar_shift_of_Mg_along_a_b_c_A": {"r²SCAN+rVV10": [0.012, -0.012, 0.02], "PBEsol": [0.012, -0.012, 0.021], "LDA": [0.01, -0.01, 0.019]}, "polarisation_of_the_ions'_shifts_by_formal_charges_uC_per_cm2": {"r²SCAN+rVV10": 10.1, "PBEsol": 9.7, "LDA": 9.0}, "as_a_film": {"normal_along_a_b_c": [0.0, 0.0, 1.0], "mean_stress_in_the_plane_GPa": {"r²SCAN+rVV10": -7.3, "PBEsol": -6.6, "LDA": -7.4}, "energy_over_the_stress-free_cell_meV_per_formula_unit": {"r²SCAN+rVV10": 15.9, "PBEsol": 14.5, "LDA": 15.7}}, "what_explains_them_in_r²SCAN+rVV10": {"by_element": {"Mg": {"mean_bond_A": 2.066, "shortest_bond_A": 2.004, "coordination": 5.9, "largest_shift_A": 0.08, "mean_PBEsol_born_charge_along_a_b_c_e": [1.94, 1.94, 1.97]}, "Be": {"mean_bond_A": 1.696, "shortest_bond_A": 1.691, "coordination": 3.0, "largest_shift_A": 0.49, "mean_PBEsol_born_charge_along_a_b_c_e": [2.12, 2.12, 2.01]}, "O": {"largest_shift_A": 0.14, "mean_PBEsol_born_charge_along_a_b_c_e": [-1.95, -1.95, -1.97]}}, "framework's_bonds": {"ideal": 96, "lost": 3, "new": 0}, "valence_edge": {"over_the_mean_potential_at_the_oxygen_cores_eV": 121.44, "elements'_shares": {"O": 0.98}}, "conduction_edge": {"over_the_mean_potential_at_the_oxygen_cores_eV": 127.31, "elements'_shares": {"O": 0.5, "Mg": 0.43, "Be": 0.07}}}, "changes": {"from": "rock-salt MgO with 1 Be for Mg in 16 formula units, as a (001) film at 0% biaxial strain", "1000 over the static permittivity normal to the film": {"r²SCAN+rVV10": -17.6, "PBEsol": -17.5, "LDA": -17.1, "methods_agree_on_the_sign": "yes"}, "1000 over the mean static permittivity": {"r²SCAN+rVV10": -1.9, "PBEsol": -3.1, "LDA": -6.0, "methods_agree_on_the_sign": "yes"}, "the permittivity between fields of ±1 MV/cm normal to the film": {"r²SCAN+rVV10": 2.1, "PBEsol": 2.3, "LDA": 2.05, "methods_agree_on_the_sign": "yes"}, "the gap, in eV": {"r²SCAN+rVV10": 0.28, "PBEsol": 0.25, "LDA": 0.27, "HSE06": 0.27, "dielectric-dependent hybrid": 0.3, "methods_agree_on_the_sign": "yes"}}, "r²SCAN+rVV10_structure": {"cell_A": [[4.088, 4.079, 4.228], [4.079, 4.088, -4.228], [-4.104, 4.104, -4.243]], "fractional_positions": {"Mg": "0.2505 0.9960 0.7480; 0.0056 0.2490 0.2461; 0.0048 0.9999 0.0057; 0.9995 0.7454 0.7560; 0.9968 0.5032 0.4957; 0.5040 0.2495 0.7480; 0.2510 0.4944 0.2461; 0.2498 0.7487 0.5013; 0.4956 0.0044 0.4919; 0.7453 0.0055 0.2514; 0.7513 0.2502 0.5013; 0.7546 0.5005 0.7560; 0.4945 0.7547 0.2514; 0.5001 0.4952 0.0057; 0.7504 0.7496 0.0011", "Be": "0.2568 0.2432 0.9409", "O": "0.0008 0.9980 0.5039; 0.0205 0.2490 0.7658; 0.9897 0.5103 0.0005; 0.4808 0.0192 0.9956; 0.2504 0.9972 0.2526; 0.5020 0.4992 0.5039; 0.9968 0.7525 0.2527; 0.2510 0.4795 0.7658; 0.2501 0.2499 0.5008; 0.5028 0.2496 0.2526; 0.7500 0.0031 0.7524; 0.4969 0.7500 0.7524; 0.2499 0.7499 0.0005; 0.7475 0.5032 0.2527; 0.7501 0.2501 0.0005; 0.7500 0.7500 0.5009"}}, "run_times": ["a search with the learned potential PET-MAD, 2 runs (32 atoms): 52 to 84 s each on 16 vCPUs (AMD EPYC, Intel Xeon).", "PBEsol relaxation in VASP, 4 runs (32 atoms): 71 to 150 s each on 32 vCPUs (AMD EPYC, Intel Xeon).", "PBEsol forces on displaced atoms in VASP, 11 runs (32 atoms): 297 to 604 s each on 32 vCPUs (AMD EPYC, Intel Xeon).", "r²SCAN+rVV10 relaxation in VASP, 2 runs (32 atoms): 354 to 707 s each on 32 vCPUs (AMD EPYC).", "PBEsol permittivity and Born charges by perturbation theory in VASP, 3 runs (32 atoms): 252 to 377 s each on 32 vCPUs (AMD EPYC).", "r²SCAN+rVV10 forces on displaced atoms in VASP, 7 runs (32 atoms): 332 to 525 s each on 32 vCPUs (AMD EPYC).", "r²SCAN+rVV10 relaxation under constant forces in VASP, 2 runs (32 atoms): 487 to 499 s each on 32 vCPUs (AMD EPYC, Intel Xeon).", "r²SCAN+rVV10 levels on a fine mesh in VASP (32 atoms): 152 s on 32 vCPUs (AMD EPYC).", "PBEsol relaxation under constant forces in VASP, 2 runs (32 atoms): 110 to 115 s each on 32 vCPUs (AMD EPYC).", "PBEsol levels on a fine mesh in VASP, 3 runs (32 atoms): 55 to 117 s each on 32 vCPUs (AMD EPYC, Intel Xeon).", "LDA relaxation in VASP, 2 runs (32 atoms): 99 to 141 s each on 32 vCPUs (AMD EPYC, Intel Xeon).", "LDA forces on displaced atoms in VASP, 4 runs (32 atoms): 72 to 294 s each on 32 vCPUs (AMD EPYC, Intel Xeon).", "LDA permittivity and Born charges by perturbation theory in VASP (32 atoms): 258 s on 32 vCPUs (AMD EPYC).", "LDA relaxation under constant forces in VASP, 2 runs (32 atoms): 94 to 166 s each on 32 vCPUs (AMD EPYC).", "LDA levels on a fine mesh in VASP (32 atoms): 65 s on 32 vCPUs (AMD EPYC).", "HSE06 single point in VASP, 2 runs (32 atoms): 438 to 1,023 s each on 32 vCPUs (AMD EPYC).", "dielectric-dependent hybrid single point in VASP (32 atoms): 356 s on 32 vCPUs (Intel Xeon)."]}